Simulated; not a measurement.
{"formula": "NiRhAsO6", "space_group": "P-31c", "property": "band gap", "method": {"name": "HSE06, without phonons or spin–orbit coupling", "program": "dft", "known_error": "In our tests on 44 magnetic insulators of 3d metals, HSE06 missed the measured gap, mostly an edge of absorption, by 0.7 eV on average, and was usually too wide."}, "notes": ["The least direct gap is taken within one spin.", "HSE06's band edges were sought on its k-mesh, at points where the ground state's bands lie at or near their edges, and where its own levels pointed to a narrower gap. So a place that symmetry doesn't fix is usually taken from those bands, and is only rough.", "An atomic sphere holds only a third to three quarters of a 4d or 5d ion's spin.", "Coordinates of k are in the reciprocal axes of the conventional cell.", "The remaining notes are on the crystal's structure and ground state.", "r²SCAN+U can choose the wrong magnetic order, or give one to a crystal that really has none."], "caution": "Some of these results are doubtful; see the notes after them.", "values": {"band_gap_eV": 0.06, "gap_type": "indirect", "valence_top_at": "near k = (0.33, 0.33, 0.31)", "conduction_bottom_at": "near k = (0.33, −0.17, 0.17)", "least_direct_gap_eV": 0.3, "least_direct_gap_at": "near k = (0.32, 0.32, 0.49)", "sizes_of_the_largest_moments_within_atomic_spheres_μB": {"Ni": 1.71, "Rh": 0.68, "O": 0.15}}, "structure": {"cell": {"a": 4.929, "c": 8.638}, "sites": [["Ni", "2b", 0, 0, 0], ["Rh", "2c", "1/3", "2/3", 0.25], ["As", "2d", "2/3", "1/3", 0.25], ["O", "12i", 0.0174, 0.3616, 0.6329]], "relaxed_in": "r²SCAN+U (U = 2.4 eV on Ni)", "starting_structure": "a calculated one from the Alexandria database"}, "ground_state": {"method": "r²SCAN+U", "program": "dft", "energy_above_hull_meV_per_atom": 86, "band_gap_eV": 0.0, "magnetic_order": "ferrimagnetic"}, "notes_on_the_results": {"notes": ["Both edges belong to the spin of the positive moments.", "HSE06 can hold up moments and open a false gap in a compound of a 4d or 5d metal that is really a metal, as many ruthenates and molybdates are.", "The remaining notes are on the crystal's structure and ground state.", "The Ni and Rh ions lie on a symmetry axis and, by a rough count from the net moment, may have their d level partly filled, and no run started from a Jahn–Teller distortion that alternates from ion to ion. So r²SCAN+U could have missed a gap that needs such a distortion, or an order of the orbitals or charges.", "The crystal comes out as a metal with its U, which suits insulators: a U favours moments, and an order of charges or orbitals that would open a gap can be missed.", "The ground state leaves out spin–orbit coupling, which is strong on Rh, and can change or remove the moments, and with them the order and any gap."]}, "run_times": {"this_property": ["HSE06 single point with band energies, with its SCF unconverged, 2 runs (18 atoms, 96 k-points, bands at 7 k-points, spin-polarised): 97 s to 3.3 min each on 16 vCPUs (AMD EPYC).", "PBEsol+U single point, 4 runs (18 atoms, 18 k-points, spin-polarised): 13 to 66 s each on 4 vCPUs (Intel Xeon), summing to 1.9 min.", "PBEsol+U search for the lowest filling of the orbitals (18 atoms, 18 k-points, spin-polarised, light settings): 61 s on 4 vCPUs (Intel Xeon).", "HSE06 single point with band energies, 4 runs (18 atoms, 96 k-points, spin-polarised): from 6.2 min (bands at 7 k-points) to 11 min (bands at 14 k-points) on 16 vCPUs (AMD EPYC), summing to 37 min.", "Together these used 11 vCPU-hours."]}}